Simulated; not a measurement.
{"formula": "Rb2PtI5", "space_group": "Cmmm", "property": "electric field gradients and quadrupole couplings", "method": {"name": "r²SCAN+rVV10", "program": "dft", "known_error": "In our tests on 74 crystals, 83 quadrupole couplings of various elements lay typically 10% from the measured ones, and within 25% four times in five, though small ones can be far off."}, "notes": ["The gradients are for atoms at rest. Vzz is the tensor's principal value of largest size. A coupling is the size of eQVzz/h, for the isotope's tabulated quadrupole moment Q (Stone, IAEA, INDC(NDS)-0833, 2021). A site's number counts its element's sites in the structure's order.", "Spin–orbit coupling is left out, which can move the gradients at and beside Pt and I. In our tests it moved some heavy elements' by next to nothing, and Bi's in Bi₂Se₃ by over half."], "caution": "Some of these results are doubtful; see the notes after them.", "values": {"sites": {"Rb": {"Vzz_1e21_V_per_m2": 2.66, "asymmetry": 0.28, "isotope": "87Rb", "quadrupole_coupling_size_MHz": 8.6, "highest_NQR_line_MHz": 4.36}, "Pt": {"Vzz_1e21_V_per_m2": null}, "I1": {"Vzz_1e21_V_per_m2": 82.0, "asymmetry": 0.06, "Vzz_axis": "along c (towards a neighbouring Pt)", "isotope": "127I", "quadrupole_coupling_size_MHz": 1364, "highest_NQR_line_MHz": 409}, "I2": {"Vzz_1e21_V_per_m2": 70.9, "asymmetry": 0.1, "Vzz_axis": "along a (towards a neighbouring Pt)", "isotope": "127I", "quadrupole_coupling_size_MHz": 1180, "highest_NQR_line_MHz": 353}, "I3": {"Vzz_1e21_V_per_m2": 67.3, "asymmetry": 0.19, "Vzz_axis": "along b (towards a neighbouring Pt)", "isotope": "127I", "quadrupole_coupling_size_MHz": 1120, "highest_NQR_line_MHz": 333}}}, "structure": {"cell": {"a": 9.95, "b": 11.897, "c": 5.671}, "sites": [["Rb", "4e", 0.25, 0.25, 0], ["Pt", "2c", 0.5, 0, 0.5], ["I", "2b", 0.5, 0, 0], ["I", "4h", 0.2303, 0, 0.5], ["I", "4j", 0, 0.2757, 0.5]], "relaxed_in": "r²SCAN+rVV10", "starting_structure": "a calculated one from the Alexandria database"}, "ground_state": {"method": "r²SCAN+rVV10", "program": "dft", "energy_above_hull_meV_per_atom": 37, "magnetic_order": "none"}, "notes_on_the_results": {"notes": ["In 10²¹ V/m², Vzz comes out as −5.72 (asymmetry 0.23) at Pt. That isn't given as a value, since it's what is left of large parts that cancel, on which our codes have disagreed.", "By Löwdin's projections, I1's p orbital along the axis of Vzz holds 1.45 electrons, and the two across it 1.95 each on average; I2's p orbital along the axis of Vzz holds 1.48 electrons, and the two across it 1.94 each on average; I3's p orbital along the axis of Vzz holds 1.49 electrons, and the two across it 1.94 each on average. These counts move charge from anions to cations, so they compare only between sites with like neighbours, and to about 0.03 electron. In our tests such counts followed large changes of a gradient, but not always those of about 10%.", "At Rb, a coarser mesh of k-points may change the gradient by up to a quarter, or by 0.04 × 10²¹ V/m² where it is small.", "The remaining notes are on the crystal's structure and ground state.", "In our runs, under 1% of the halogen-rich crystals that began from a measured structure were metals without moments. So the real crystal may distort, split its valences or take moments, and have a gap, though HSE06 seldom opened one in such a metal's own structure."]}, "run_times": {"this_property": ["r²SCAN+rVV10 single point with electric field gradients, 2 runs (8 atoms): 9 s (576 k-points) and 25 s (1,296 k-points) on 16 vCPUs (AMD EPYC).", "r²SCAN+rVV10 single point (8 atoms, 250 k-points): 47 s on 4 vCPUs (Intel Xeon).", "Together these used 12 vCPU-minutes."]}}